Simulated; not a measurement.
{"formula": "RbAl(SeO4)2", "space_group": "P-3m1", "property": "refractive index and optical absorption", "method": {"name": "r²SCAN by independent particles, moved to HSE06's gap, without excitons, local fields, phonons or spin–orbit coupling", "program": "dft", "known_error": "In our tests on 54 crystals with direct gaps over 1.2 eV, it missed the refractive index measured below the gap by 3% on average, while Abbe numbers were about a quarter too high, and absorption near the edge was often only half the measured."}, "notes": ["The remaining notes are on the crystal's structure and ground state.", "The gap in r²SCAN is typically 20 to 30% too narrow, by our tests."], "caution": "The crystal's structure or ground state is in some doubt; see the notes after the results.", "structure": {"cell": {"a": 5.254, "c": 7.998}, "sites": [["Rb", "1a", 0, 0, 0], ["Al", "1b", 0, 0, 0.5], ["Se", "2d", "1/3", "2/3", 0.2901], ["O", "2d", "1/3", "2/3", 0.0888], ["O", "6i", 0.1629, 0.8371, 0.3555]], "relaxed_in": "r²SCAN", "starting_structure": "a calculated one from the Materials Cloud three-dimensional crystals database, as copied in the data set Massive Atomic Diversity"}, "values": {"refractive_index_at_long_wavelengths": 1.6, "electronic_permittivity": 2.57, "refractive_index_at_589_nm": 1.62, "refractive_index_at_589_nm_by_polarisation": {"across c": 1.62, "along c": 1.61}, "birefringence_at_long_wavelengths": 0.009, "birefringence_at_589_nm": 0.011, "abbe_number": 56, "onset_of_direct_absorption_at_1_per_μm_eV": 6.17, "onset_above_band_gap_eV": 0.93, "onset_of_direct_absorption_at_10_per_μm_eV": 6.68, "direct_absorption_at_589_nm_per_μm": 0, "efficiency_of_an_ideal_solar_cell_0.5_μm_thick_by_direct_absorption_percent": 0.0}, "ground_state": {"method": "r²SCAN", "program": "dft", "energy_above_hull_meV_per_atom": 62, "magnetic_order": "none"}, "notes_on_the_results": {"notes": ["Every transition is moved up by 1.31 eV, which makes the least direct gap 5.25 eV, as in HSE06. That is also its band gap, to within 0.02 eV.", "The transition across r²SCAN's least direct gap, at Γ, is forbidden or nearly so: its Kane energy 2|p|²/m is under 0.01 eV. The first transition at that point whose mean Kane energy is 1 eV or more lies 1.11 eV higher.", "Direct absorption that is under 1 per μm, but can still matter in a thick piece, begins at the least direct gap of 5.25 eV.", "Some polarisation reaches 1 per μm at 6.12 eV, and at 6.61 eV all of them do, a spread of 0.49 eV. By axis, it is first reached at 6.12 eV across c and 6.61 eV along c.", "Up to 12 eV, the mean ε₂, smoothed, has peaks of 1.8 at 7.9 eV, 2.5 at 9.8 eV and 2.5 at 10.9 eV.", "The onsets share the error of HSE06's gap. In our tests on crystals other than halides to which it gave 4 to 6 eV, HSE06 missed 14 measured band gaps by 0.4 eV on average, nearly always too narrow, and 28 edges of absorption by as much, either way.", "The remaining notes are on the crystal's structure and ground state.", "The crystal lies 62 meV per atom above another structure of this formula, one from Alexandria in space group P-3."]}, "run_times": {"this_property": ["HSE06 single point with band energies (12 atoms, 36 k-points, bands at 3 k-points): 19 s on 16 vCPUs (AMD EPYC).", "r²SCAN single point with independent-particle optics, 2 runs (12 atoms, 108 k-points): 10 s (1 k-point for the optics, 23 empty bands) and 2.8 min (40 empty bands) on 4 vCPUs (AMD EPYC).", "Together these used 17 vCPU-minutes."]}}